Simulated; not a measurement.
{"formula": "K2NaInP2", "space_group": "Ibam", "property": "phonon spectrum", "method": {"name": "harmonic phonons by finite displacements in r²SCAN+rVV10", "program": "The DFT code for the forces and phonopy 4.13 for the interpolation, with our own scripts for the force constants and sums", "known_error": "In our tests of r²SCAN on insulators without moments, the highest optical frequency at Γ, without any longitudinal shift, was typically 1.3% from the measured one (91 crystals) and the entropy at 298 K 1.2% (62), with nine in ten within about 6 and 4%, but one soft polar mode was 30% too low."}, "notes": ["The force constants are from frozen waves at 5 distinct wavevectors, on a superlattice that is at least 13 Å across.", "The LO–TO splitting is from Born charges and ε∞ found by perturbation theory with r²SCAN.", "The optical frequencies at Γ are without the shift of the longitudinal modes.", "The sums over the modes are given whether or not the crystal survives to each temperature, and leave out anharmonicity and thermal expansion.", "An instability between the calculated wavevectors could be missed, as could a weak one to a uniform strain.", "The Debye temperature is that of a Debye spectrum with the same mean frequency, and can lie far from the usual one, which rests on the sound waves.", "The dispersion's lines are in the reciprocal axes of the conventional cell, and run from Γ up to the wave that doubles the primitive cell. A point with * is interpolated, which is least sure for the lowest branches, and can make a real mode imaginary. At ζ = 0 the longitudinal modes have their shift for that direction.", "Wavevectors q are in the reciprocal axes of the conventional cell. After ≡ comes the shortest equivalent one.", "The remaining notes are on the crystal's structure and ground state.", "The gap in r²SCAN+rVV10 is typically 20 to 30% too narrow, by our tests."], "values": {"has_imaginary_modes": false, "highest_frequency_cm-1": 293, "optical_frequencies_at_gamma_cm-1": [78, 79, 82, 83, 88, 89, 92, 97, 99, 102, 117, 118, 134, 135, 137, 140, 145, 160, 176, 178, 179, 199, 214, 220, 228, 228, 238, 241, 248, 251, 264, 269, 273], "highest_longitudinal_frequency_at_gamma_cm-1": 293, "frequencies_at_zone_boundary_cm-1": {"q = (0, 0, 1) ≡ (0, 1, 0)": [32, 35, 59, 65, 67, 76, 82, 97, 100, 101, 105, 113, 114, 120, 124, 124, 128, 134, 141, 142, 156, 157, 164, 179, 210, 215, 220, 229, 231, 234, 240, 253, 253, 268, 276, 292], "q = (0, 1/2, 1/2)": [55, 55, 70, 70, 77, 77, 83, 83, 96, 96, 104, 104, 109, 109, 126, 126, 131, 131, 141, 141, 164, 164, 188, 188, 203, 203, 208, 208, 243, 243, 257, 257, 268, 268, 276, 276], "q = (1/2, 1/2, 0)": [56, 56, 61, 67, 73, 74, 87, 91, 94, 97, 100, 101, 108, 111, 121, 126, 134, 138, 141, 154, 161, 162, 178, 189, 201, 206, 216, 233, 234, 235, 236, 250, 255, 276, 279, 287], "q = (1/2, 0, 1/2)": [69, 69, 74, 74, 81, 81, 84, 84, 93, 93, 96, 96, 105, 105, 116, 116, 135, 135, 146, 146, 165, 165, 185, 185, 207, 207, 226, 226, 236, 236, 247, 247, 263, 263, 271, 271]}, "dispersion_cm-1": {"(ζ, 0, 0)": {"ζ = 0": [0, 0, 0, 78, 79, 83, 86, 88, 89, 92, 97, 99, 102, 118, 122, 134, 135, 137, 140, 145, 160, 176, 178, 179, 199, 214, 220, 228, 238, 241, 243, 251, 264, 269, 273, 290], "ζ = 1/2*": [55, 57, 67, 68, 69, 73, 87, 87, 95, 97, 100, 104, 109, 110, 113, 127, 138, 140, 142, 154, 160, 161, 178, 189, 201, 207, 216, 234, 234, 235, 236, 252, 255, 274, 282, 285], "ζ = 1": [32, 35, 59, 65, 67, 76, 82, 97, 100, 101, 105, 113, 114, 120, 124, 124, 128, 134, 141, 142, 156, 157, 164, 179, 210, 215, 220, 229, 231, 234, 240, 253, 253, 268, 276, 292]}, "(0, ζ, 0)": {"ζ = 0": [0, 0, 0, 78, 79, 82, 83, 88, 89, 92, 98, 99, 102, 117, 118, 134, 135, 137, 140, 160, 167, 176, 177, 179, 199, 214, 220, 228, 228, 238, 241, 248, 251, 269, 273, 293], "ζ = 1/2*": [20, 23, 44, 65, 75, 80, 80, 94, 94, 100, 100, 106, 109, 117, 121, 132, 134, 134, 141, 152, 159, 167, 172, 179, 206, 215, 220, 229, 230, 236, 240, 251, 252, 268, 275, 293], "ζ = 1": [32, 35, 59, 65, 67, 76, 82, 97, 100, 101, 105, 113, 114, 120, 124, 124, 128, 134, 141, 142, 156, 157, 164, 179, 210, 215, 220, 229, 231, 234, 240, 253, 253, 268, 276, 292]}, "(0, 0, ζ)": {"ζ = 0": [0, 0, 0, 78, 79, 82, 88, 89, 89, 92, 97, 99, 102, 117, 118, 135, 136, 137, 140, 145, 160, 176, 177, 179, 199, 220, 228, 228, 238, 241, 248, 251, 264, 269, 273, 289], "ζ = 1/2*": [53, 59, 66, 73, 75, 79, 82, 86, 94, 97, 103, 104, 105, 113, 122, 126, 132, 133, 143, 144, 160, 165, 186, 190, 202, 203, 208, 209, 243, 244, 256, 260, 267, 270, 271, 277], "ζ = 1": [32, 35, 59, 65, 67, 76, 82, 97, 100, 101, 105, 113, 114, 120, 124, 124, 128, 134, 141, 142, 156, 157, 164, 179, 210, 215, 220, 229, 231, 234, 240, 253, 253, 268, 276, 292]}}, "density_of_states": {"bin_width_cm-1": 20, "percent_of_modes": [0, 1, 3, 11, 14, 11, 10, 8, 5, 5, 7, 8, 8, 8, 2]}, "mean_frequency_cm-1": 155, "mean_frequency_by_element_cm-1": {"K": 104, "Na": 179, "In": 119, "P": 211}, "debye_temperature_of_the_mean_frequency_K": 297, "widest_gap_cm-1": 7, "branch_groups": [{"branches": 24, "range_cm-1": [0, 190], "kinetic_energy_percent": {"K": 49, "In": 21, "Na": 15, "P": 14}}, {"branches": 12, "range_cm-1": [197, 293], "kinetic_energy_percent": {"P": 71, "Na": 20}}], "zero_point_energy_meV_per_atom": 28.8, "vibrational_free_energy_meV_per_atom": {"50 K": 28, "100 K": 24, "200 K": 3, "298 K": -29, "600 K": -171, "1000 K": -418}, "vibrational_entropy_J_per_K_mol_atoms": {"50 K": 4.3, "100 K": 13.0, "200 K": 26.7, "298 K": 35.8, "600 K": 52.8, "1000 K": 65.4}, "isochoric_heat_capacity_J_per_K_mol_atoms": {"50 K": 8.4, "100 K": 16.7, "200 K": 22.2, "298 K": 23.6, "600 K": 24.6, "1000 K": 24.8}, "isochoric_specific_heat_at_298_K_J_per_g_K": 0.51, "mean_on_site_force_constant_N_per_m": {"K": 27, "Na": 47, "In": 125, "P": 89}, "rms_displacement_along_one_axis_at_298_K_Å": {"K": 0.155, "Na": 0.131, "In": 0.104, "P": 0.112}, "rms_displacement_along_one_axis_at_0_K_Å": {"K": 0.068, "Na": 0.068, "In": 0.041, "P": 0.056}, "rms_displacement_by_axis_at_298_K_Å": {"K": {"a": 0.155, "b": 0.139, "c": 0.17}, "Na": {"a": 0.116, "b": 0.149, "c": 0.127}, "In": {"a": 0.104, "b": 0.113, "c": 0.096}, "P": {"a": 0.11, "b": 0.117, "c": 0.107}}}, "structure": {"cell": {"a": 6.591, "b": 14.84, "c": 6.591}, "sites": [["K", "8j", 0.2369, 0.1765, 0], ["Na", "4a", 0, 0, 0.25], ["In", "4b", 0.5, 0, 0.25], ["P", "8j", 0.2167, 0.4004, 0]], "relaxed_in": "r²SCAN+rVV10", "starting_structure": "a measured one from the Crystallography Open Database"}, "ground_state": {"method": "r²SCAN+rVV10", "program": "dft", "energy_above_hull_meV_per_atom": 0, "magnetic_order": "none"}, "notes_on_the_results": {"notes": ["The zone's boundary is listed only where a wave doubles the cell. The softest mode there has 53% of its kinetic energy on In, 26% on P and 12% on K, and moves the atoms mostly along c."]}, "run_times": {"this_property": ["r²SCAN+rVV10 single point (12 atoms, 128 k-points): 21 s on 4 vCPUs (AMD EPYC).", "r²SCAN+rVV10 single point, 48 runs: from 11 s (12 atoms, 128 k-points) to 35 s (24 atoms, 64 k-points) on 16 vCPUs (AMD EPYC), summing to 19 min.", "r²SCAN DFPT permittivity and Born charges with their ground state (12 atoms, 48 k-points, further k-points of its own for the field's response): 35 s on 16 vCPUs (AMD EPYC).", "phonopy, phonon spectrum and thermal properties from given force constants (12 atoms): 9 s on 4 vCPUs (Intel Xeon).", "phonopy, phonon density of states from given force constants (12 atoms): 4 s on 4 vCPUs (Intel Xeon).", "phonopy, phonon dispersion from given force constants (12 atoms): 1 s on 4 vCPUs (Intel Xeon).", "Together these used 5.1 vCPU-hours."]}}